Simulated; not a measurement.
{"formula": "LaZr9O20", "space_group": "P1", "property": "surface energy and band edges", "of": {"face": "(1 1 0)", "terminations": ["2 O, with 3 O at 0.16 Å and La at 1.05 Å beneath it as cut", "5 O, with 5 Zr at 1.05 Å beneath it as cut"]}, "method": {"name": "r²SCAN on a slab, with HSE06 for the band edges that are marked so", "program": "dft"}, "notes": ["The cut breaks 14.9 Zr–O (2.08 to 2.75 Å) and 3.0 La–O (2.42 to 2.64 Å) bonds per nm², for the two new faces together.", "The slab's two sides differ, so its energy and stress are their means, and any pair of numbers is in the order of the terminations.", "The slab is bare and stoichiometric. A learned potential (PET-OMat) chose its cut and starting positions, from which r²SCAN relaxed it, with its middle held.", "The remaining notes are on the crystal's structure and ground state.", "Where the moments lie on non-metals, the gap in r²SCAN can be far narrower than a hybrid functional's.", "r²SCAN can choose the wrong magnetic order, or give one to a crystal that really has none."], "caution": "Some of these results are doubtful; see the notes after them.", "values": {"mean_surface_energy_J_per_m2": null, "ionisation_energy_eV": null, "electron_affinity_eV": null}, "structure": {"cell": {"a": 6.369, "b": 7.333, "c": 8.425, "alpha": 75.19, "beta": 77.26, "gamma": 71.09}, "sites": [["La", "1a", -0.0005, -0.0017, 0.0002], ["Zr", "1a", 0.1982, 0.3097, 0.6034], ["Zr", "1a", 0.2042, 0.8151, 0.6034], ["Zr", "1a", 0.3876, 0.1026, 0.2209], ["Zr", "1a", 0.4182, 0.6161, 0.2086], ["Zr", "1a", 0.5881, 0.9139, 0.8062], ["Zr", "1a", 0.6098, 0.4273, 0.7934], ["Zr", "1a", 0.794, 0.7022, 0.4175], ["Zr", "1a", 0.804, 0.2099, 0.4014], ["Zr", "1a", 0.9769, 0.5021, 0.0102], ["O", "1a", 0.0221, 0.2074, 0.1708], ["O", "1a", 0.133, 0.5645, 0.4226], ["O", "1a", 0.1518, 0.6472, 0.0929], ["O", "1a", 0.1806, 0.1349, 0.4433], ["O", "1a", 0.2421, 0.9838, 0.7498], ["O", "1a", 0.3171, 0.5166, 0.6894], ["O", "1a", 0.3432, 0.3542, 0.0059], ["O", "1a", 0.3996, 0.9186, 0.052], ["O", "1a", 0.4083, 0.7928, 0.3716], ["O", "1a", 0.5124, 0.3152, 0.283], ["O", "1a", 0.5332, 0.1593, 0.6024], ["O", "1a", 0.5982, 0.7265, 0.6439], ["O", "1a", 0.6222, 0.5825, 0.9652], ["O", "1a", 0.6679, 0.1326, 0.8807], ["O", "1a", 0.7227, 0.9593, 0.2451], ["O", "1a", 0.7698, 0.547, 0.2409], ["O", "1a", 0.8138, 0.3868, 0.5571], ["O", "1a", 0.9165, 0.9131, 0.5008], ["O", "1a", 0.9274, 0.7721, 0.8309], ["O", "1a", 0.9814, 0.3438, 0.8278]], "relaxed_in": "r²SCAN", "starting_structure": "a calculated one from the Alexandria database", "slab": {"atoms": 90, "thickness_A": 15.9, "surface_cell": {"a": 8.0, "b": 8.43, "gamma": 86.6}}}, "ground_state": {"method": "r²SCAN", "program": "dft", "energy_above_hull_meV_per_atom": 80, "magnetic_order": "ferromagnetic", "kind_of_order_is_decided_in_this_method": false}, "notes_on_the_results": {"notes": ["The slab, or the cell that it's set against, may not have kept the crystal's state of spins and orbitals, since the slab has under a quarter of that cell's gap. So its figures are unreliable, and none is given as a value.", "The remaining notes are on the crystal's structure and ground state.", "Learned potentials relaxed some other structures of this formula and put them higher, and DFT didn't calculate them, so one may still be lower.", "The magnetic order is undecided, since the lowest states are too close to rank with confidence.", "The gap depends on the order: in r²SCAN and on the same k-points, another state, with opposed spins and no net moment, has a gap that is 0.07 eV wider."], "on_the_method": {"known_error": "None applies, since it gives no value."}}, "run_times": {"this_property": ["The learned potential PET-OMat, first guess at the structure, which DFT may not use (30 atoms): 16 s on 4 vCPUs (AMD EPYC).", "The learned potential PET-OMat, screening and relaxations of candidate slabs, 8 runs: from 9 s (at most 96 atoms) to 9.0 min (at most 200 atoms, 9 faces) on 16 vCPUs, summing to 24 min.", "r²SCAN single point, 26 runs (spin-polarised): from 17 s (30 atoms, 48 k-points) to 14 min (180 atoms, 6 k-points, cell with vacuum) on 16 vCPUs, summing to 2.0 h.", "r²SCAN single point, 3 runs (180 atoms, spin-polarised, cell with vacuum): from 20 min (30 k-points) to 48 min (32 k-points) on 32 vCPUs (Intel Xeon), summing to 1.7 h.", "r²SCAN single point (30 atoms, 99 k-points, spin-polarised): 2.2 min on 4 vCPUs (Intel Xeon 6975P-C).", "r²SCAN relaxation in a fixed cell, 4 runs (spin-polarised, cell with vacuum): from 89 s (60 atoms, 4 k-points, 14 steps) to 15 min (180 atoms, 6 k-points, 16 steps) on 16 vCPUs, summing to 32 min.", "r²SCAN relaxation in a fixed cell (60 atoms, 25 k-points, spin-polarised, cell with vacuum, 10 steps): 18 s on one H100 GPU.", "r²SCAN single point with band energies, 3 runs (spin-polarised): from 14 s (30 atoms, 24 k-points, bands at 1 k-point) to 12 min (180 atoms, 9 k-points, bands at 14 k-points, cell with vacuum) on 16 vCPUs (AMD EPYC), summing to 25 min.", "HSE06 single point with band energies (30 atoms, 24 k-points, bands at 4 k-points, spin-polarised): 97 s on 16 vCPUs (AMD EPYC).", "HSE06 single point (60 atoms, 9 k-points, spin-polarised, cell with vacuum): 13 min on 16 vCPUs (Intel Xeon).", "Together these used 112 vCPU-hours and 18 s of an H100.", "These runs were for 7 cuts of its faces together."]}}